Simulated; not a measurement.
{"formula": "Ca2HfO4", "space_group": "Pbam", "property": "infrared spectrum", "method": {"name": "r²SCAN, from the harmonic vibrations at Γ and the Born charges", "program": "dft", "known_error": "In our tests of r²SCAN on 200 measured infrared and Raman lines of 41 crystals, half of the frequencies were within 1.6% and nine in ten within 7%, soft ones worst, but no intensity was compared with a measurement."}, "notes": ["By symmetry, the optical modes are 6Ag + 6B1g + 3B2g + 3B3g, seen in Raman spectra alone; 3B1u + 7B2u + 7B3u, seen in infrared spectra alone; and 4Au, seen in neither.", "The lines are at their harmonic, transverse frequencies. Stability away from Γ wasn't calculated. Only some are described one by one, mostly the strongest. Intensities are areas, averaged over directions and for a mole of the formula as it's written. A relative one has the largest as 100, and is null where symmetry forbids the line. Brackets give the direction of the field that is absorbed. Only the main shares of the kinetic energy are given. A line with no motion named may still stretch bonds.", "The values leave out spin–orbit coupling.", "The remaining notes are on the crystal's structure and ground state.", "The gap in r²SCAN is typically 20 to 30% too narrow, by our tests."], "caution": "The crystal's structure or ground state is in some doubt; see the notes after the results.", "structure": {"cell": {"a": 5.709, "b": 9.847, "c": 3.263}, "sites": [["Ca", "4g", 0.0669, 0.3195, 0], ["Hf", "2b", 0, 0, 0.5], ["O", "4g", 0.2278, 0.0445, 0], ["O", "4h", 0.138, 0.8066, 0.5]], "relaxed_in": "r²SCAN", "starting_structure": "a calculated one from the Materials Project"}, "values": {"infrared_active_lines": 17, "strongest_line_cm-1": 290, "its_intensity_km_per_mol": 1813, "total_intensity_km_per_mol": 5645, "highest_polar_longitudinal_frequency_cm-1": 644, "lines": [{"frequency_cm-1": 76, "symmetry": "Au", "relative_intensity": null, "raman_active": false, "kinetic_energy": "Hf 97%"}, {"frequency_cm-1": 204, "symmetry": "B2u (∥ b)", "relative_intensity": 16, "raman_active": false, "kinetic_energy": "Ca 65%, Hf 22%"}, {"frequency_cm-1": 271, "symmetry": "B2u (∥ b)", "relative_intensity": 33, "raman_active": false, "kinetic_energy": "O 53%, Ca 27%, Hf 20%"}, {"frequency_cm-1": 290, "symmetry": "B1u (∥ c)", "relative_intensity": 100, "raman_active": false, "kinetic_energy": "O 74%, Ca 25%", "motion": "stretches Hf–O"}, {"frequency_cm-1": 325, "symmetry": "B3u (∥ a)", "relative_intensity": 33, "raman_active": false, "kinetic_energy": "O 81%, Ca 19%"}, {"frequency_cm-1": 350, "symmetry": "B3u (∥ a)", "relative_intensity": 37, "raman_active": false, "kinetic_energy": "O 79%, Hf 21%"}, {"frequency_cm-1": 371, "symmetry": "B2u (∥ b)", "relative_intensity": 15, "raman_active": false, "kinetic_energy": "Ca 58%, O 31%"}, {"frequency_cm-1": 391, "symmetry": "B2u (∥ b)", "relative_intensity": 19, "raman_active": false, "kinetic_energy": "O 74%", "motion": "stretches Hf–O"}, {"frequency_cm-1": 426, "symmetry": "B3u (∥ a)", "relative_intensity": 19, "raman_active": false, "kinetic_energy": "O 94%", "motion": "stretches Hf–O"}, {"frequency_cm-1": 665, "symmetry": "B1g", "relative_intensity": null, "raman_active": true, "kinetic_energy": "O 95%", "motion": "stretches Hf–O"}], "all_absorbing_lines_cm-1": [90, 120, 125, 159, 204, 235, 271, 290, 325, 350, 371, 386, 391, 426, 463, 502, 583], "their_relative_intensities": [1, 0, 11, 1, 16, 4, 33, 100, 33, 37, 15, 6, 19, 19, 0, 15, 0]}, "ground_state": {"method": "r²SCAN", "program": "dft", "energy_above_hull_meV_per_atom": 3, "magnetic_order": "none"}, "notes_on_the_results": {"notes": ["The Born charges, as means over directions and each element's atoms, are 2.39 for Ca, 4.83 for Hf and −2.40 for O.", "The remaining notes are on the crystal's structure and ground state.", "Learned potentials relaxed some other structures of this formula and put them higher, and DFT didn't calculate them, so one may still be lower."]}, "run_times": {"this_property": ["r²SCAN DFPT Γ-point phonons, permittivity and Born charges with their ground state (14 atoms, 60 k-points, 240-point k-mesh for the field's response in a reduced basis): 4.7 min on 16 vCPUs (AMD EPYC)."]}}